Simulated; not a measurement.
{"formula": "Zr4Rh2N", "space_group": "Fd-3m", "property": "electron–phonon coupling and superconductivity", "method": {"name": "An attempt at harmonic phonons and their coupling to the electrons by linear response in r²SCAN, without spin–orbit coupling", "program": "dft", "known_error": "In our tests, several metals that have been made had an imaginary phonon in PBEsol, and of the 48 that didn't, three had one in r²SCAN."}, "structure": {"origin_choice": 2, "cell": {"a": 12.393}, "sites": [["Zr", "16c", 0, 0, 0], ["Zr", "48f", 0.4421, 0.125, 0.125], ["Rh", "32e", 0.2163, 0.2163, 0.2163], ["N", "16d", 0.5, 0.5, 0.5]], "relaxed_in": "r²SCAN", "starting_structure": "a calculated one from the Materials Project"}, "values": {"electron_phonon_coupling_lambda": null, "superconducting_temperature_K": null}, "ground_state": {"method": "r²SCAN", "program": "dft", "energy_above_hull_meV_per_atom": 0, "magnetic_order": "none"}, "notes_on_the_results": {"notes": ["No value is given. In r²SCAN it has an imaginary harmonic phonon, of 1.8i meV at Γ, which is small enough to be an error of the meshes or the functional. Over the three modes of that frequency, Rh has 56% of the atoms' mean square displacement and Zr 42%. Of the mean square motion between Rh and its nearest neighbours (Zr), 15% is along the bonds and the rest across them. There were 2 runs, in which the phonons' mesh, the k-points and the Fermi surface's mesh stood for supercells of the following widths. At 12, 37 and 99 Å, a calculated phonon was imaginary, at 1.8i meV. At 12, 50 and 99 Å, the same happened."]}, "run_times": {"this_property": ["r²SCAN single point, 2 runs (28 atoms): 20 s (3×3×3 k-mesh) and 55 s (6×6×6 k-mesh) on 4 vCPUs (Intel Xeon).", "r²SCAN relaxation (28 atoms, 5×5×5 k-mesh, 2 steps): 34 s on 4 vCPUs (Intel Xeon 6975P-C).", "r²SCAN DFPT electron–phonon coupling with its ground state, Boltzmann resistivity and Eliashberg equations, completed despite an imaginary phonon, 2 runs (28 atoms, 4-point q-mesh, 2,048-point fine k- and q-mesh): 2.1 h (108 k-points) and 2.8 h (256 k-points) on 60 vCPUs (Intel Xeon).", "Together these used 296 vCPU-hours."]}}